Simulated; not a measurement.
{"formula": "Bi3O4Cl", "space_group": "C2/c", "property": "lattice thermal conductivity", "of": {"temperature_K": 300}, "method": {"name": "the phonons' Boltzmann equation with three-phonon, four-phonon and isotope scattering, and wave-like tunnelling between branches, on forces from r²SCAN", "program": "The DFT code, phono3py 4.13 and FourPhonon 1.3, with our own scripts for the force constants", "known_error": "In our test of r²SCAN near 300 K on 7 crystals with such strongly damped phonons, it was typically a factor of 1.4 from the measured value, and mostly too low."}, "notes": ["The conductivity is a mean over directions, for the perfect lattice as it is at 0 K, whether or not that survives to this temperature.", "The force constants were fitted to the forces in 86 randomly displaced supercells, with Born charges found by perturbation theory with r²SCAN.", "The strongest bonds set the cubic forces' share, which says little of a loosely held atom.", "The carriers' medians are weighted by the heat that each mode carries, and that of the free path needn't be the product of the other two. These medians follow whichever modes still carry the heat, so more scattering can raise them.", "The carriers' speed along a direction is only its part that way, and the figures that name no direction are of the mean.", "Branches are counted from the lowest at each wavevector.", "The phonons' mesh has 486 wavevectors, and a listed mode's share of the heat is that of all its equivalent wavevectors together. The modes nearest Γ also stand for the longer waves that the mesh misses, so their shares, and those of the lowest frequencies, depend on the mesh.", "Tunnelling between branches is in the conductivity, and is left out of the shares of the heat and of the medians.", "An element's sites are numbered in the order in which the structure lists them.", "Wavevectors q are in the reciprocal axes of the conventional cell.", "The vibrations are calculated without spin–orbit coupling, which can shift them with such heavy atoms.", "The remaining notes are on the crystal's structure and ground state.", "With spin–orbit coupling a gap in r²SCAN is usually too narrow, so it needn't be nearer the real one than the gap without."], "caution": "Some of these results are doubtful; see the notes after them.", "structure": {"cell": {"a": 19.452, "b": 5.692, "c": 5.73, "beta": 105.69}, "sites": [["Bi", "4e", 0, 0.704, 0.25], ["Bi", "8f", 0.1455, 0.2051, 0.4365], ["O", "8f", 0.0648, 0.4312, 0.4829], ["O", "8f", 0.0927, 0.039, 0.1082], ["Cl", "4c", 0.25, 0.25, 0]], "relaxed_in": "r²SCAN", "starting_structure": "a measured one from the Crystallography Open Database"}, "values": {"conductivity_W_per_m_K": 1.0, "conductivity_by_axis_W_per_m_K": {"a": 0.64, "b": 0.99, "c": 1.5}, "principal_conductivities_W_per_m_K": [0.55, 0.99, 1.5], "isotopically_pure_conductivity_W_per_m_K": 1.0, "conductivity_in_100_nm_grains_W_per_m_K": 0.93, "conductivity_by_axis_within_one_100_nm_grain_W_per_m_K": {"a": 0.57, "b": 0.9, "c": 1.4}, "frequency_below_which_heat_is_carried_in_100_nm_grains_cm-1": {"50%": 43, "90%": 310}, "percent_of_heat_by_the_lowest_three_branches_in_100_nm_grains": 52, "lattice_thermal_diffusivity_mm2_per_s": 0.55, "isochoric_heat_capacity_MJ_per_m3_K": 1.87, "heat_carriers": {"median_free_path_nm": 5.1, "median_speed_km_per_s": 1.5, "median_lifetime_ps": 4.3, "percent_of_heat_capacity_that_carries_half_the_heat": 2.6}, "heat_carriers_along_the_best_direction": {"median_speed_km_per_s": 1.2, "median_lifetime_ps": 3.5, "percent_of_heat_capacity_that_carries_half_the_heat": 3.2}, "heat_carriers_along_the_worst_direction": {"median_speed_km_per_s": 0.98, "median_lifetime_ps": 8.8, "percent_of_heat_capacity_that_carries_half_the_heat": 0.28}, "frequency_below_which_heat_is_carried_cm-1": {"50%": 39, "90%": 271}, "percent_of_heat_by_frequency_cm-1": {"0 to 50": 61, "50 to 100": 14, "100 to 150": 5, "150 to 200": 4, "200 to 250": 5, "250 to 300": 2, "300 to 350": 2, "350 to 400": 2, "400 to 450": 1, "over 450": 4}, "percent_of_heat_by_branch": {"1": 18, "2": 23, "3": 17, "4": 5, "5": 3, "6": 2, "7 to 48": 33}, "modes_that_carry_the_most_heat": [{"branch": 3, "at": "q = (0, 1/9, 0)", "equivalent_wavevectors": 2, "frequency_cm-1": 20, "speed_km_per_s": 2.9, "lifetime_ps": 19, "percent_of_heat": 2.2}, {"branch": 3, "at": "q = (1/3, 0, 0)", "equivalent_wavevectors": 2, "frequency_cm-1": 16, "speed_km_per_s": 2.6, "lifetime_ps": 24, "percent_of_heat": 1.9}, {"branch": 1, "at": "q = (1/3, 1/9, 0)", "equivalent_wavevectors": 4, "frequency_cm-1": 13, "speed_km_per_s": 1.5, "lifetime_ps": 35, "percent_of_heat": 1.8}, {"branch": 2, "at": "q = (0, 0, 1/9)", "equivalent_wavevectors": 2, "frequency_cm-1": 12, "speed_km_per_s": 1.7, "lifetime_ps": 39, "percent_of_heat": 1.6}, {"branch": 3, "at": "q = (0, 0, 1/9)", "equivalent_wavevectors": 2, "frequency_cm-1": 21, "speed_km_per_s": 3.0, "lifetime_ps": 12, "percent_of_heat": 1.5}, {"branch": 2, "at": "q = (0, 1/9, 0)", "equivalent_wavevectors": 2, "frequency_cm-1": 11, "speed_km_per_s": 1.7, "lifetime_ps": 35, "percent_of_heat": 1.4}, {"branch": 3, "at": "q = (0, 1/9, 1/9)", "equivalent_wavevectors": 4, "frequency_cm-1": 27, "speed_km_per_s": 2.5, "lifetime_ps": 9.1, "percent_of_heat": 1.3}, {"branch": 2, "at": "q = (1/3, 0, −1/9)", "equivalent_wavevectors": 2, "frequency_cm-1": 14, "speed_km_per_s": 1.9, "lifetime_ps": 26, "percent_of_heat": 1.3}], "heat_capacity_weighted_anharmonic_linewidth_percent_of_frequency": 4.3, "cubic_forces_at_classical_thermal_displacements_percent_of_harmonic": 16, "four_phonon_percent_of_heat_carrying_phonons_scattering": 11, "tunnelling_percent_of_conductivity": 23}, "ground_state": {"method": "r²SCAN", "program": "dft", "energy_above_hull_meV_per_atom": 2, "magnetic_order": "none"}, "notes_on_the_results": {"notes": ["The direction of the lowest principal value lies 3° from the normal to b and c.", "The conductivity would be 11% higher without four-phonon scattering, and 1% lower in the relaxation-time approximation.", "Our own correction for the longest sound waves, which phono3py's mesh samples poorly, gives 8% of the conductivity.", "The grains' walls are taken to scatter every phonon. The conductivity in grains includes 0.24 W/(m K) of tunnelling, which was calculated again with the walls' scattering added to the modes' widths. The values by axis within one grain include tunnelling.", "Tunnelling isn't calculated again for the mean values without four-phonon scattering and with one isotope of each element, but is held at 0.24 W/(m K).", "By the fitted force constants, the lowest optical mode at Γ is 38 cm⁻¹, with 76% of its kinetic energy on Bi (53% on Bi1 and 23% on Bi2) and 16% on O (13% on O1); and the lowest mode of the waves that double the cell, at the zone-boundary point q = (1, 0, 0), is 16 cm⁻¹, moving the atoms mostly along c, with 90% of its kinetic energy on Bi (47% on Bi1 and 43% on Bi2) and 10% on O. Under 40 cm⁻¹ the fit can be off by tens of cm⁻¹, and can hide a weak instability. A mode can be low because its atoms are heavy, so these shares needn't show which atom is held most loosely.", "At 300 K its phonons are strongly damped. Heat then also shifts their frequencies, which is left out, and can change the value by a third or more.", "A separate calculation of its harmonic spectrum, by frozen waves, found no imaginary mode at its own wavevectors.", "The remaining notes are on the crystal's structure and ground state.", "Without spin–orbit coupling, a wide gap in r²SCAN of an oxide of Bi is typically within about 10% of the measured edge of absorption."]}, "run_times": {"this_property": ["Drawing of randomly displaced supercells: 3 s on 4 vCPUs (AMD EPYC).", "r²SCAN single point, 22 runs: from 16 s (48 atoms, 3 k-points) to 28 s (64 atoms, 3 k-points) on 4 vCPUs (AMD EPYC), summing to 7.9 min.", "r²SCAN single point, 68 runs: from 7 s (80 atoms, 2 k-points) to 21 s (80 atoms, 6 k-points) on 16 vCPUs, summing to 15 min.", "r²SCAN DFPT permittivity and Born charges with their ground state (16 atoms, 36 k-points, further k-points of its own for the field's response): 21 s on 16 vCPUs (AMD EPYC).", "phono3py and FourPhonon, phonon Boltzmann transport with three-phonon scattering and randomly sampled four-phonon processes, after a fit of force constants to given forces (16 atoms, 486 three-phonon q-points): 8.2 min on 16 vCPUs (AMD EPYC).", "Together these used 6.9 vCPU-hours."]}}